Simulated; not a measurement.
{"formula": "K2Zr(BO3)2", "space_group": "R-3m", "property": "point defect", "of": {"defect": "K vacancy"}, "method": {"name": "r²SCAN supercell at one k-point, searched from several starting structures in PBEsol, corrected for its size, and set against HSE06's band edges", "program": "VASP 6.6.1, with our DFT code for the band edges and the permittivity, and pydefect 0.10.1 for the correction", "known_error": "This sort of defect wasn't checked systematically, but donors' levels deeper than 0.1 eV were 0.4 eV from measured ones on average, and anion vacancies' 0.6 eV, and localised holes were up to 0.8 eV too deep; formation energies were 0.5 eV off for Schottky and Frenkel pairs, nearly all in halides, and a like calculation of neutral oxygen vacancies was 0.8 eV off."}, "notes": ["Charges from +1 to −1 were calculated, in a supercell of 66 atoms whose images lie 10.0 Å apart. There, at one mean-value k-point, away from Γ, VASP relaxed six defect structures with PBEsol, and then, with r²SCAN, the best at each charge that the defect held. A relaxation stops, often at its first step in the second functional, once it is predicted to gain under 4 meV more in the first or 8 meV in the second, and that gain is counted. One that runs out of steps may have up to 50 meV left. The size correction (after Kumagai and Oba) uses a static permittivity of 7.7 to 9.7 by axis.", "The remaining notes are on the crystal's structure and ground state.", "The gap in r²SCAN is typically 20 to 30% too narrow, by our tests."], "caution": "Some of these results are doubtful; see the notes after them.", "structure": {"cell": {"a": 5.297, "c": 17.456}, "sites": [["K", "6c", 0, 0, 0.21], ["Zr", "3a", 0, 0, 0], ["B", "6c", 0, 0, 0.404], ["O", "18h", 0.15, 0.85, 0.5955]], "relaxed_in": "r²SCAN", "starting_structure": "a measured one from the Crystallography Open Database"}, "values": {"host_band_gap_eV": 5.3, "stable_charges": [0, -1], "further_charges_may_be_stable": true, "transition_levels": [{"charges": "0/-1", "above_valence_band_eV": 0.89, "below_conduction_band_eV": 4.41, "kind": "hole localised at the defect"}], "formation_energy_with_fermi_level_at_valence_band_top_eV": {"0": 1.6, "-1": 2.49}, "formation_energy_with_fermi_level_in_mid_gap_eV": -0.16, "growth_for_these_energies": {"favours_the_defect": "most", "chemical_potentials_from_elements_at_0_K_eV": {"K": -2.85}, "in_equilibrium_with": ["O₂ gas at 1000 K and 1 bar", "solid ZrO₂ from the Materials Project", "solid K₂B₄O₇ from the Materials Project"]}, "opposite_growth": {"chemical_potentials_from_elements_at_0_K_eV": {"K": -0.07}, "in_equilibrium_with": ["solid ZrB₂ from the Materials Project", "solid K₄B₂O₅ (structure by analogy)", "solid K₄Zr₅O₁₂ from the Materials Project"], "adds_to_formation_energy_eV": 2.78}, "unpaired_electrons": {"0": 1, "-1": 0}, "capture_of_a_carrier": {"charge_before": 0, "captures": "electron", "zero_phonon_line_eV": 4.41, "relaxation_energy_eV": 1.09, "mean_phonon_energy_meV": 81, "huang_rhys_factor": 13.4, "classical_barrier_to_nonradiative_capture_eV": 2.53, "emission_peak_if_radiative_eV": 3.32, "emission_width_at_300_K_eV": 0.73}}, "ground_state": {"method": "r²SCAN", "program": "our DFT code", "energy_above_hull_meV_per_atom": 0, "magnetic_order": "none"}, "notes_on_the_results": {"notes": ["Aligned by the mean electrostatic potential, HSE06's valence-band top lies 0.81 eV below r²SCAN's, and its conduction-band bottom 0.35 eV above r²SCAN's, whose gap is 4.13 eV with the supercell's settings. Unless it is said below, a deep level stays put while those edges move, so its depth changes by that edge's shift.", "At the level (0/−1) the hole is localised on a single O (one with 1 B, 2 K and 1 Zr neighbours). Its energy is taken from the orbital that it empties, in the distorted cell with that orbital filled, since r²SCAN would spread it out, and moves with the valence-band top from r²SCAN to HSE06. It isn't known whether the defect can turn positive, since no starting structure put a second hole into the first one's distortion.", "At a charge of −1, its 9 nearest O (at first 2.80 to 2.95 Å away) move about 0.1 Å outwards, its 4 nearest B (at first 3.19 to 3.39 Å away) move by under 0.05 Å on average, and its 3 nearest K (at first 3.41 Å away) move about 0.2 Å inwards. At a charge of 0 the defect has the localised hole. 55% of its orbital is on one O, with 33% in all on two more O nearby. The first O's bond to B, of 1.37 Å, hardly changes, its bond to Zr, of 2.06 Å, lengthens by 0.21 Å, and its 2 bonds to K, of 2.78 to 2.88 Å, lengthen by between 0.00 and 0.09 Å.", "At a charge of 0 the defect can capture an electron from the conduction-band bottom, which frees 4.41 eV. The atoms then move, by 1.9 amu^½ Å in mass-weighted distance, and give 1.09 eV to phonons, so the emission peaks at 3.32 eV. Of that relaxation, 0.39 eV is the correction for the cell's size, mostly for the ions' polarisation beyond it. The motion and its forces are only those within the cell. By the forces that set off that motion, the phonons' mean energy is 81 meV, and so the Huang–Rhys factor is 13. That makes the band 0.70 eV wide at half its height in the cold, and 0.73 eV at 300 K. The two states' parabolas cross 2.5 eV up, which is the classical barrier to capture without light. Any error in HSE06's gap passes into these energies. Stiff modes rule the phonons' mean energy, so the Huang–Rhys factor is a lower bound. The electron is taken from its band's edge, though by this method it first traps itself in this crystal, by 0.34 eV, which would lower the zero-phonon line by as much. In our tests in GaN, this method's emission peaks were 0.15 to 0.9 eV too low.", "By this method a hole also traps itself in the perfect crystal, by 0.45 eV, so no more than the rest of its depth binds it to the defect.", "O₂ is taken as no richer than at 1000 K and 1 bar, and all else is at 0 K. With the Fermi level less than 2.81 eV below the conduction-band bottom its energy is below zero, so it would form until it had pushed the Fermi level back.", "HSE06 often makes so wide a gap too narrow, by a few tenths of an eV or, in the widest, by over 2 eV, so levels may lie further from one edge or both than is given, and one just inside the true gap may be missed. The edges' error also passes into the formation energies of charged states, and of those with a shallow or localised carrier."]}, "run_times": {"this_property": ["Our DFT code, r²SCAN single point (11 atoms, 108 k-points): 6 s on 4 vCPUs (Intel Xeon).", "Our DFT code, HSE06 single point with band energies (11 atoms, 50 k-points, bands at 1 k-point): 9 s on 16 vCPUs (AMD EPYC).", "Our DFT code, r²SCAN single point with band energies (11 atoms, 196 k-points, bands at 4 k-points): 6 s on 4 vCPUs (Intel Xeon).", "Our DFT code, r²SCAN DFPT Γ-point phonons, permittivity and Born charges with their ground state (11 atoms, 108 k-points, further k-points of its own for the field's response): 14 s on 16 vCPUs (Intel Xeon).", "pydefect, finite-size charge corrections, 13 runs: 2 to 4 s each on 4 vCPUs (AMD EPYC), summing to 37 s.", "Its runs, timed or not, include those on the perfect crystal, and any on an element, but not those behind its hull of competing phases."]}}